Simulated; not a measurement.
{"formula": "Na5Co3F12", "space_group": "P-62m", "property": "magnetic ordering temperature, exchange couplings and magnons", "method": {"name": "r²SCAN linear response, with a classical Monte Carlo", "program": "The DFT code and UppASD 6.0.2"}, "notes": ["These values belong to the calculated collinear order, which may well not be the real one, and another order would have others.", "The spins are turned slightly, with all the electrons free to relax, and the energy is mapped on E = −Σ J e·e over pairs of unit vectors, so a positive J favours parallel spins.", "The response leaves out the U with which the crystal was relaxed.", "The model leaves out anisotropy, which can hold a collinear order against a small gain.", "The Curie–Weiss temperature is much rougher than an ordering temperature, and can have the wrong sign where couplings compete.", "A coupling's neighbours are the number of such pairs that an atom of its first site has, on average.", "An element's sites are numbered as they come in the structure.", "The remaining notes are on the crystal's structure and ground state.", "r²SCAN+U can choose the wrong magnetic order, or give one to a crystal that really has none."], "caution": "Some of these results are doubtful; see the notes after them.", "values": {"curie_temperature_K": null, "mean_field_temperature_K": 37, "curie_weiss_temperature_K": 37, "model_keeps_the_order": false, "magnon_bandwidth_meV": null, "mean_spins_with_what_they_induce_μB": {"Co": 3.33}, "chief_couplings": [{"pair": "Co–Co", "distance_Å": 3.17, "neighbours": 2, "J_meV": 4.75}, {"pair": "Co–Co", "distance_Å": 5.37, "neighbours": 4, "J_meV": 0.19}, {"pair": "Co–Co", "distance_Å": 6.24, "neighbours": 8, "J_meV": -0.07}, {"pair": "Co–Co", "distance_Å": 6.24, "neighbours": 4, "J_meV": 0.0}]}, "structure": {"cell": {"a": 9.308, "c": 3.173}, "sites": [["Na", "2c", "1/3", "2/3", 0], ["Na", "3f", 0.2887, 0, 0], ["Co", "3g", 0.6659, 0, 0.5], ["F", "3f", 0.5326, 0, 0], ["F", "3f", 0.8048, 0, 0], ["F", "6k", 0.2051, 0.4453, 0.5]], "relaxed_in": "r²SCAN+U (U = 2.3 eV on Co)", "starting_structure": "a calculated one from the Alexandria database"}, "ground_state": {"method": "r²SCAN+U", "program": "dft", "energy_above_hull_meV_per_atom": 16, "magnetic_order": "ferromagnetic", "kind_of_order_is_decided_in_this_method": false}, "notes_on_the_results": {"notes": ["An oxide or a halide without a gap is often a false metal, whose couplings can be far from the real crystal's.", "In this calculation it is a metal. The moments on F1 (0.12 μB) and F2 (0.11 μB) count as induced, and not as spins. Induced moments are by Hirshfeld's partitioning.", "All of one atom's couplings add up to: Co +9.52 meV. The model fades them out between 12 and 24 Å, and each sum is of the faded ones, though the chief couplings are given whole.", "Cooled in UppASD, the model ends in a spiral or canted state, 0.01 meV per spin below this order. That gain is 0.2% of the cooled state's energy. In that state the Co–Co pairs at 5.37 Å that are parallel in this order have a mean cosine of +0.61, and the Co–Co pairs at 6.24 Å that are parallel in this order have a mean cosine of +0.34.", "In a classical Monte Carlo (UppASD) the cooled state orders at 2.5 K, against 37 K in mean field. Since that state isn't the collinear order that was calculated, only the mean-field figure, which is nearly the same for both, is given as a value. Many other orders have almost the same energy, and the order in which the simulated sample began may only be frozen in, so the Monte Carlo's figure is an upper bound.", "The response is on a k-mesh of 432 points, with a smearing of 0.1 eV.", "A metal's distant couplings converge slowly. In our test on 142 metals of up to 16 atoms, by the force theorem, a k-mesh 1.5 times as fine, with the couplings faded out by 36 Å, changed the mean-field temperature by a median 1%. It changed those stiffnesses and magnon speeds that we would give as values by a median 3%, and one in ten by over 14%, and it reversed the order's stability against small turns in 9 of the metals.", "The remaining notes are on the crystal's structure and ground state.", "The magnetic order is undecided, since the lowest states are too close to rank with confidence.", "The crystal comes out as a metal with its U, which suits insulators: a U favours moments, and an order of charges or orbitals that would open a gap can be missed."]}, "run_times": {"this_property": ["r²SCAN single point (20 atoms, 81 k-points, spin-polarised, light settings): 36 s on 4 vCPUs (Intel Xeon).", "r²SCAN single point with exchange couplings (20 atoms, 432 k-points, spin-polarised): 5.9 min on 16 vCPUs (Intel Xeon).", "UppASD, classical Heisenberg Monte Carlo temperature scan with the model's ground state (3 spins and 1,083 couplings per cell, supercells of some thousands of spins): 4.1 min on 2 vCPUs (AMD EPYC).", "Together these used 1.7 vCPU-hours."]}}